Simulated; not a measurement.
{"formula": "SrCa8Pd6", "space_group": "R-3", "property": "plasma frequency and Fermi velocity", "method": {"name": "r²SCAN", "program": "The DFT code and BoltzTraP2 26.3.1", "known_error": "In our tests on 28 metals, its plasma frequencies missed the measured ones by 13% in the median and were mostly too high, most of all in the magnets Fe and FeSn, at 1.7 and 2.6 times the measured."}, "notes": ["BoltzTraP2 interpolated the bands from 2036 irreducible k-points. The sums over the Fermi surface are at 300 K, without spin–orbit coupling. The plasma frequency is Drude's, unscreened. All electrons are taken to have one mean free path λ, which isn't calculated. Correlations that make electrons heavier are left out."], "structure": {"cell": {"a": 8.705, "c": 18.191}, "sites": [["Sr", "3a", 0, 0, 0], ["Ca", "6c", 0, 0, 0.3354], ["Ca", "18f", 0.0039, 0.3416, 0.8885], ["Pd", "18f", 0.0002, 0.3396, 0.0534]], "relaxed_in": "r²SCAN", "starting_structure": "a calculated one from the Alexandria database"}, "values": {"plasma_frequency_eV": 2.89, "rms_fermi_velocity_1e5_m_per_s": 4.54, "resistivity_times_mean_free_path_1e-16_ohm_m2": 27.7, "lowest_plasma_frequency_eV": 2.73, "highest_plasma_frequency_eV": 3.18, "resistivity_times_mean_free_path_along_best_axis_1e-16_ohm_m2": 23.4, "resistivity_times_mean_free_path_along_worst_axis_1e-16_ohm_m2": 30.5}, "ground_state": {"method": "r²SCAN", "program": "dft", "energy_above_hull_meV_per_atom": 65, "magnetic_order": "none"}, "notes_on_the_results": {"notes": ["The plasma frequency is 2.73 eV in the ab plane and 3.18 along c, with a root mean square of 2.89. On their own k-mesh, these sums have 0.41 states per eV and atom at the Fermi level.", "The resistivity times λ is 30.5 × 10⁻¹⁶ Ω m² in the ab plane and 23.4 along c, with a harmonic mean of 27.7."]}, "run_times": {"this_property": ["r²SCAN single point with band energies, 11 runs (15 atoms, 5×5×5 k-mesh): from 10 s (bands at 40 k-points) to 70 s (bands at 320 k-points) on 16 vCPUs, summing to 6.0 min.", "BoltzTraP2, band interpolation and Boltzmann transport, 5 runs (15 atoms, 7 bands): from 2 s (40 irreducible k-points) to 18 s (2,036 irreducible k-points) on 4 vCPUs (Intel Xeon), summing to 31 s.", "Together these used 98 vCPU-minutes."]}}